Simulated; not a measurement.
{"film": "amorphous Ga–Zn oxide (Ga:Zn = 2:1)", "defect": "an oxygen vacancy", "series": "Oxygen vacancies in amorphous Ga–Zn oxide (Ga:Zn = 2:1), from site to site", "method": "Plane-wave PAW DFT in our DFT code, at the one k-point (¼, ¼, ¼) and at the film's own fixed lattice. r²SCAN found the structures, with the middle of a smooth cutoff at 330 eV in the searches and then at 540 eV. HSE06, DD-PBE0 and HISS are single points at those structures, at 510 eV. DD-PBE0 has 1/ε∞ = 0.313 of exact exchange, by the film's calculated ε∞, and HISS is a double range-separated hybrid. An even number of electrons was relaxed without spin, and then tested for a lower magnetic state in r²SCAN, but in the hybrids only at saddles with a narrow gap. \"HSE06, relaxed\" is no single point, but has each structure converged again in HSE06. At each charge DFT relaxed starting structures about the site, and for a full shell that stayed there a learned potential proposed more. The lowest form at the site was taken, which needn't be the lowest in the cell. Where hops were searched, it then settled, step by step, into any lower minimum that it reaches with its electrons kept, either over less than 0.2 eV or, if that minimum is no hop away, by a way no higher than its lowest hop. Values are for the settled form unless they say otherwise. A vacancy lies at that O site of the perfect film which is left over when all O are matched to those by the least movement, so it can move while trapped electrons stay on some of the same metals. An ionised one often settles at another site, and its main level then includes that move. Annealing, which wasn't done, would let an ionised one find lower sites and the glass close up further about it, and so raise its levels. A formation energy has the Fermi level at the conduction edge, counts O from ½O₂ and H from ½H₂ at rest, and has Kumagai and Oba's correction for a charge's images. A level (q/q′) is the Fermi level at which those charges tie. Levels are counted from the same method's conduction edge in the perfect cell, with its atoms at rest, so a negative one is in the gap and a positive one in the band. That edge is at Γ, from a 2×2×2 mesh. Electrons that spread over more than a quarter of the atoms are the band's, and give no value. Atoms' shares and charges, lengths and harmonic wavenumbers are r²SCAN's. A free energy adds the ideal gas and three modes for each atom that comes or goes, and no other change in the film's vibrations or edges. To see whether the glass itself had relaxed, each full shell's form was undone, with any missing O put back in the best of up to 25 holes. A form one hop away wasn't, and may include such a gain. It's the end of one of the lowest few hops, and others may end lower. In, Ga and Zn count as bonded to O within 2.65, 2.35 and 2.5 Å, and to H within 2.45, 2.2 and 2.25. A bond to O is broken or made if it passes that by 0.15 Å on both sides. Coordinates are in Å from the O, the vacant site, the H or the middle of two H.", "film's_making": "The film is modelled by 8 cubic, periodic and stoichiometric cells of 168 atoms, with no surface and no hydrogen of their own. A learned potential cooled each from a melt, at 10 K/ps from 1,900 to 700 K, at no pressure. r²SCAN relaxed the cells to zero pressure, though a cube keeps a shear stress of about 1 GPa, and aged them: it put a vacancy (neutral, and +2) or a proton at each O, or a hydride beside each metal atom, relaxed, undid that and relaxed again, and kept any form that was over 0.04 eV lower with no O–O or metal–metal bond. A wider search can still find lower ones. A sputtered or ALD film isn't made so, and its structure may differ.", "known_errors": "At 34 sites r²SCAN's search was repeated with twice the effort and another seed. Of their 60 forms, 49 kept their energy within 0.05 eV. Seven came out lower, by up to 0.4 eV (about 30% of r²SCAN's gap), and four higher, by up to 0.75. Forms in five compositions were relaxed again in cells eight times as large, in r²SCAN at the lower cutoff and with no new search. Some bare vacancies then gave their electrons to the band, and fell by 0.4 to 1.5 eV (30% of r²SCAN's gap or more), so the small cell can hold forms that a film wouldn't. They were all three neutral ones whose filled level lay within 0.3 eV of the conduction edge, three of 13 from there to 0.7, and seven of nine at +1 within 0.6, but none of 13 deeper forms. With electrons kept at the defect, 39 levels moved by 0.05 eV (root mean square; 4% of that gap), and 81 formation energies by 0.06, but 20 others, in which more than five atoms move over 0.5 Å, by 0.18 (15%). At the same structures, 16 r²SCAN levels differed in VASP by 0.04 eV, and 40 formation energies by 0.07 (root mean squares; 3 and 5% of the gap). From each method's conduction edge, 29 levels lay on average 0.57 eV higher in r²SCAN than in the RPA with G₀W₀'s edge, and 0.40 higher in HSE06 (19 and 14% of G₀W₀'s gap). DD-PBE0's and HISS's differed from the RPA's by 2 and 5% of it (root mean squares), though their gaps are 17% wider. Where the ionised vacancy barely stays at its site, how far it settles depends on the search. ", "lab_check": "We found no measured thermodynamic level or formation energy of this defect in an amorphous film, so those and their trends with composition are unchecked. In crystalline ZnO, each method makes the vacancy deep, with no stable +1 charge, as is observed. Its filled level's depth there was 32% (1.0 eV) less than its absorption peak's energy in HSE06, which misses our bar of 0.8 eV, and 9 to 11% less in DD-PBE0 and HISS. With no bar set, 53 neutral vacancies' filled levels in amorphous InGaZnO₄ were compared with the mean optical depths of states in two sorts of transistor, which were put down to vacancies only by comparison with DFT. On average HSE06's were 17 and 31% too shallow, DD-PBE0's 36 and 13% too deep, and HISS's within 15%. HSE06's gap of amorphous InGaZnO₄ is 21% under measured ones, and DD-PBE0's and HISS's are 8 to 9% over.", "cell": {"atoms": "Ga48 Zn24 O96", "side_Å": 12.79, "film's_density_g/cm³": 5.08}, "site": "cell 5, site 118 (Ga2Zn2), an O that was chosen at random, apart from its cell's others, but its defect then led to a lower form of the cell, in which it needn't be a typical one", "that_O_in_the_perfect_film": {"its_metals_(and_how_many_O_each_has)": "Ga at 1.88 Å (4 O), Ga at 1.90 Å (5 O), Zn at 2.13 Å (5 O), Zn at 2.37 Å (4 O)", "Bader_charge_e": -1.31, "electron's_potential_energy_over_the_mean_at_O_eV": 0.33, "atoms_within_3.5_Å_xyz": "O 0.00 0.00 0.00; Ga -0.81 -0.14 1.69; Ga -1.62 -0.35 -0.93; Zn 0.97 1.88 -0.31; Zn 1.96 -0.57 -1.20; O -2.40 0.36 0.84; O 1.43 1.09 -2.02; Zn 0.78 -2.52 0.79; O -0.82 -0.75 -2.64; O 1.36 -2.36 -1.07; O -0.92 -2.02 1.91; O 2.28 1.52 1.28; O 1.85 -1.38 2.00; O -0.14 0.97 2.91; O -2.28 -2.05 -0.45; O 0.26 3.17 1.08; Ga 0.17 0.66 -3.30; Ga 3.11 -0.12 1.51"}, "cell's_gap_eV": {"r²SCAN": 2.08, "HSE06": 3.32, "DD-PBE0": 4.67, "HISS": 4.28, "HSE06, relaxed": 3.34}, "calculated_static_permittivity_in_the_correction": 10.4, "charges": [{"charge": "+2", "starting_structures": "29, of which 2 went to another place or bonding", "film's_change": {"furthest_move": "O by 0.91 Å", "move_over_0.5_Å": "1 O and 1 Ga", "bonds_broken": "2 Ga–O and 1 Zn–O", "bonds_made": "1 Ga–O"}, "atoms_within_3.5_Å_xyz": "Ga -1.91 -0.43 -0.91; O 1.24 0.90 -1.71; Zn 1.10 2.08 -0.30; O -2.21 0.36 0.79; Ga -1.05 -0.38 2.18; O -0.82 -2.04 1.46; O -0.85 -0.74 -2.40; Zn 2.29 -0.64 -1.28; Zn 0.92 -2.54 0.73; O -0.14 1.04 2.75; O 1.41 -2.31 -1.17; O 1.87 -1.32 1.98; O 2.32 1.56 1.26; Ga 0.13 0.65 -3.16; O -2.54 -2.08 -0.47; O 0.28 3.22 1.06", "formation_energy_eV": {"r²SCAN": 4.25, "HSE06": 4.55, "DD-PBE0": 5.73, "HISS": 5.49, "HSE06, relaxed": 4.57}, "of_which_the_images'_correction_in_r²SCAN_eV": 0.53, "a_lower_form_one_hop_away": {"hop": "the vacancy moves", "barrier_in_r²SCAN_eV": 0.41, "formation_energy_eV": {"r²SCAN": 4.05, "HSE06": 4.42, "DD-PBE0": 5.58, "HISS": 5.37, "HSE06, relaxed": 4.43}}}, {"charge": "+1", "starting_structures": "5, of which 2 gave electrons to the conduction band", "trapped_electrons": {"of_the_highest_filled_level": "Ga with 3 O has 23% (and gains 0.39 e), Ga with 4 O has 15% (and gains 0.24 e)", "closest_of_those_metals": "Ga–Ga at 2.77 Å, against 2.75 in the perfect film"}, "film's_change": {"furthest_move": "O by 0.60 Å", "move_over_0.5_Å": "1 O and 1 Zn", "bonds_broken": "2 Zn–O", "bonds_made": "1 Zn–O"}, "trapped_electrons'_Kohn–Sham_level_eV": {"r²SCAN": -0.86, "HSE06": -1.46, "DD-PBE0": -2.6, "HISS": -1.99, "HSE06, relaxed": -1.45}, "formation_energy_eV": {"r²SCAN": 4.74, "HSE06": 4.85, "DD-PBE0": 5.52, "HISS": 5.57, "HSE06, relaxed": 4.86}, "of_which_the_images'_correction_in_r²SCAN_eV": 0.13}, {"charge": "0", "starting_structures": "39, of which 2 gave electrons to the conduction band", "trapped_electrons": {"of_the_highest_filled_level": "Ga with 3 O has 20% (and gains 0.71 e), Ga with 3 O has 15% (and gains 0.54 e)", "closest_of_those_metals": "Ga–Ga at 2.43 Å, against 2.75 in the perfect film"}, "film's_change": {"furthest_move": "O by 0.88 Å", "move_over_0.5_Å": "3 O and 2 Zn", "bonds_broken": "2 Ga–O and 3 Zn–O", "bonds_made": "2 Zn–O"}, "atoms_within_3.5_Å_xyz": "Ga -0.92 -0.15 1.33; Ga -1.37 -0.49 -1.04; O 1.20 0.98 -1.85; Zn 0.71 2.34 -0.61; Zn 2.19 -0.53 -1.23; O -0.09 0.82 2.64; Zn 0.83 -2.52 0.80; O 1.39 -2.26 -1.07; O -0.91 -2.04 1.82; O -0.75 -0.83 -2.77; O 2.32 1.52 1.26; O 1.92 -1.40 1.97; O -2.34 -2.04 -0.48; O -2.60 0.53 1.68; O -2.92 0.64 -1.64; Ga 0.20 0.64 -3.37; O 0.35 3.24 1.15", "trapped_electrons'_Kohn–Sham_level_eV": {"r²SCAN": -1.62, "HSE06": -2.44, "DD-PBE0": -3.65, "HISS": -3.14, "HSE06, relaxed": -2.44}, "formation_energy_eV": {"r²SCAN": 3.96, "HSE06": 3.72, "DD-PBE0": 3.81, "HISS": 3.97, "HSE06, relaxed": 3.72}, "a_lower_form_one_hop_away": {"hop": "the vacancy moves", "barrier_in_r²SCAN_eV": 2.61, "formation_energy_eV": {"r²SCAN": 3.9, "HSE06": 3.74, "DD-PBE0": 3.9, "HISS": 4.23, "HSE06, relaxed": 3.74}}}], "level_(+2/0)_from_the_conduction_edge_eV": {"r²SCAN": -0.14, "HSE06": -0.41, "DD-PBE0": -0.96, "HISS": -0.76, "HSE06, relaxed": -0.43}, "that_level_with_the_lower_forms_one_hop_away_eV": {"r²SCAN": -0.08, "HSE06": -0.34, "DD-PBE0": -0.84, "HISS": -0.57, "HSE06, relaxed": -0.35}, "stable_charge_at_the_conduction_edge,_before_any_hop": {"r²SCAN": "0", "HSE06": "0", "DD-PBE0": "0", "HISS": "0", "HSE06, relaxed": "0"}, "those_methods_agree_on_it": true, "levels_with_every_charge_at_the_chosen_site_eV": {"(+2/+1)": {"r²SCAN": 0.5, "HSE06": 0.3, "DD-PBE0": -0.21, "HISS": 0.08, "HSE06, relaxed": 0.29}, "(+1/0)": {"r²SCAN": -0.78, "HSE06": -1.13, "DD-PBE0": -1.71, "HISS": -1.6, "HSE06, relaxed": -1.14}}, "correlation_energy_U_there,_the_second_electron's_level_less_the_first's_eV": {"r²SCAN": -1.28, "HSE06": -1.43, "DD-PBE0": -1.5, "HISS": -1.68, "HSE06, relaxed": -1.44}, "notes": ["Adding this defect and undoing it lowered the cell by 0.06 eV in r²SCAN, so the search began again from the lower cell, in which the chosen O may have moved, and all values are counted from that."], "note_on_the_runs": "A run of rough relaxations has up to four, with the time of all and the steps of the longest.", "run_times": ["rough r²SCAN relaxations of a search, in our DFT code, 72 runs (167 to 168 atoms): 62 to 3,502 s each on 4 vCPUs (AMD EPYC, Intel Xeon).", "relaxations with a learned potential, and not DFT, 4 runs (167 atoms): 4 to 7 s each on one shared H100.", "r²SCAN relaxation and single point, in our DFT code, 5 runs (167 to 168 atoms): 257 to 570 s each on 8 vCPUs (Intel Xeon).", "single points in HSE06, DD-PBE0, HISS, with the search for lower states, in our DFT code, 4 runs (167 to 168 atoms): 36 to 152 s each on one H100.", "HSE06 relaxation and single point, in our DFT code, 4 runs (167 to 168 atoms): 21 to 60 s each on one H100.", "the molecule O₂ in each method, in our DFT code (2 atoms): 43 s on one H200.", "r²SCAN force constants by finite differences, in our DFT code (168 atoms): 486 s on 8 vCPUs (Intel Xeon).", "single points in r²SCAN, HSE06, DD-PBE0, HISS, with the search for lower states, in our DFT code (168 atoms): 118 s on one H100.", "single points in HSE06, with the search for lower states, in our DFT code (168 atoms): 36 s on one H100."]}